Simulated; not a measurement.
{"formula": "Ba2RhPt", "space_group": "R3m", "property": "magnetic ground state among collinear orders", "method": {"name": "r²SCAN+rVV10", "program": "dft", "known_error": "On metals with no moment on V to Ni or in an f shell in our tests, it told rightly whether a magnet has a net moment or is an antiferromagnet in 4 of 7, gave moments to 7 of 18 that have no magnetic order, and made weak magnets' moments several times too large. Its competing phases and elements may have used one too. Put on one zero, their energies agreed within 0.13 meV per atom in nine of ten, but about one magnetic run in fifty ended in another state."}, "notes": ["The moments are spins alone, and a site's is that within a sphere whose radius is about 0.4 of its atom's shortest bond.", "A label such as Ba1 counts that element's sites, in the structure's order.", "The values with spin–orbit coupling rest on a further run, with no atom moved and the spins started along c. All the others leave it out.", "The polarisation is averaged over about 0.1 eV.", "r²SCAN+rVV10 can give a metal moments that are too large, or that the real one lacks, and can choose the wrong order."], "caution": "Some of these results are doubtful; see the notes after them.", "values": {"magnetic_order": "ferromagnetic", "kind_of_order_is_decided_in_this_method": false, "net_moment_μB_per_formula_unit": 0.62, "magnetisation_T": 0.05, "site_moments_μB": {"Ba1": 0.03, "Ba2": 0.03, "Rh": 0.05}, "spin_polarisation_at_fermi_level_percent": 42, "with_spin_orbit": {"net_spin_moment_μB_per_formula_unit": 0.63}, "without_it_on_the_same_k_points": {"net_spin_moment_μB_per_formula_unit": 0.63}, "list_of_orders": [{"order": "parallel spins", "energy_meV_per_magnetic_atom": 0}, {"order": "no moments", "energy_meV_per_magnetic_atom": 42}]}, "structure": {"cell": {"a": 4.457, "c": 25.316}, "sites": [["Ba", "3a", 0, 0, 0], ["Ba", "3a", 0, 0, 0.1595], ["Rh", "3a", 0, 0, 0.413], ["Pt", "3a", 0, 0, 0.7465]], "relaxed_in": "r²SCAN+rVV10", "starting_structure": "a calculated one from the Alexandria database"}, "ground_state": {"method": "r²SCAN+rVV10", "program": "dft", "energy_above_hull_meV_per_atom": 22}, "notes_on_the_results": {"notes": ["By their coarse meshes of k-points, the list's energies can be several meV off.", "The crystal's relaxation began in space group Cm with 4 atoms in the primitive cell, and ended within 0.03 Å of the higher symmetry of space group R3m.", "The magnetic order is undecided, since no order with opposed spins was tried. The values are for parallel spins.", "This is the lowest state found from two collinear starts. The list's distances and energies, per Rh, are from rougher runs with fewer k-points, on the structure relaxed from parallel spins. With the two compared states relaxed and with the full k-points, the best other state lies 37 meV per Rh higher. Most of the moment lies outside the spheres of the atoms that count as magnetic, so these energies aren't couplings between those atoms' spins."]}}